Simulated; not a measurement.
{"formula": "RbBeSnCl5", "space_group": "C2/c", "property": "refractive index and optical absorption", "method": {"name": "r²SCAN+rVV10 by independent particles, moved to HSE06's gap, without excitons, local fields, phonons or spin–orbit coupling", "program": "dft", "known_error": "In our tests on 54 crystals with direct gaps over 1.2 eV, it missed the refractive index measured below the gap by 3% on average, while Abbe numbers were about a quarter too high, and absorption near the edge was often only half the measured."}, "notes": ["The onsets share the error of HSE06's gap. In our tests on 31 oxides and halides of Zn, Cd, Ga, In, Ge, Sn or Sb, HSE06's gap was nearly always narrower than the measured one, by 0.55 eV on average.", "Coordinates of k are in the reciprocal axes of the conventional cell.", "The remaining notes are on the crystal's structure and ground state.", "The gap of a halide in r²SCAN+rVV10 is typically 25 to 35% too narrow, by our tests."], "caution": "Some of these results are doubtful; see the notes after them.", "structure": {"cell": {"a": 8.85, "b": 12.005, "c": 9.508, "beta": 115.33}, "sites": [["Rb", "4e", 0, 0.362, 0.25], ["Be", "4e", 0, 0.6905, 0.25], ["Sn", "4a", 0, 0, 0], ["Cl", "4e", 0, 0.1037, 0.25], ["Cl", "8f", 0.1162, 0.2151, 0.6479], ["Cl", "8f", 0.1667, 0.4082, 0.9243]], "relaxed_in": "r²SCAN+rVV10", "starting_structure": "a calculated one from the Alexandria database"}, "values": {"refractive_index_at_long_wavelengths": 1.83, "electronic_permittivity": 3.35, "refractive_index_at_589_nm": 1.89, "refractive_index_at_589_nm_by_polarisation": {"at 38° from a": 1.87, "along b": 1.89, "at 12° from c": 1.91}, "birefringence_at_long_wavelengths": 0.038, "birefringence_at_589_nm": 0.04, "abbe_number": 19, "onset_of_direct_absorption_at_1_per_μm_eV": 3.83, "onset_above_band_gap_eV": 0.27, "onset_of_direct_absorption_at_10_per_μm_eV": 4.43, "direct_absorption_at_589_nm_per_μm": 0, "efficiency_of_an_ideal_solar_cell_0.5_μm_thick_by_direct_absorption_percent": 0.2}, "ground_state": {"method": "r²SCAN+rVV10", "program": "dft", "energy_above_hull_meV_per_atom": 75, "magnetic_order": "none"}, "notes_on_the_results": {"notes": ["Every transition is moved up by 0.58 eV, which makes the least direct gap 3.81 eV, as in HSE06. The band gap in HSE06 is 3.56 eV, and without phonons nothing is absorbed between the two.", "The transition across r²SCAN+rVV10's least direct gap, at the zone-boundary point k = (0.5, 0.5, 0), is weak: its Kane energy 2|p|²/m is 0.33 eV, as a mean over polarisations. The first transition at that point whose mean Kane energy is 1 eV or more lies 0.84 eV higher.", "Some polarisation reaches 1 per μm at 3.81 eV, and at 4.24 eV all of them do, a spread of 0.43 eV. The first polarisation lies along a and the last at 7° from c, 72° apart.", "Up to 11 eV, the mean ε₂, smoothed by 0.1 eV, has peaks of 3.8 at 5.0 eV and 4.0 at 6.5 eV.", "Spin–orbit coupling, which is left out, narrows the least direct gap by 0.06 eV, and may move the onsets by as much."]}, "run_times": {"this_property": ["HSE06 single point with band energies (16 atoms, 3×3×3 k-mesh, bands at 5 k-points): 29 s on 16 vCPUs (Intel Xeon).", "r²SCAN+rVV10 single point with independent-particle optics (16 atoms, 45 k-points, 141 bands, k·p interpolation between the k-points): 47 s on 4 vCPUs (AMD EPYC).", "r²SCAN+rVV10 single point with independent-particle optics (16 atoms, 45 k-points, 1 k-point for the optics, 35 empty bands): 28 s on 16 vCPUs (Intel Xeon).", "Together these used 18 vCPU-minutes."]}}